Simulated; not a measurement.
{"material": "amorphous Sb₂₁As₁₀Se₆₉", "family": "selector and phase-change alloys", "design": {"base": "Se", "second": "Sb", "second_percent": 21, "third": "As", "third_percent": 10, "fourth": null, "fourth_percent": 0}, "nominal_atomic_percent": {"As": 10.0, "Sb": 21.0, "Se": 69.0}, "method": "One cell of this glass. A learned potential (a NEP) made a melt of about 100 atoms at 1400 K. The DFT code then cooled it on r²SCAN+rVV10's own forces, from 1200 to 300 K at 14 K/ps under 0.3 GPa, at Γ, with large-core PAW datasets, a cutoff of 300 eV, a smearing of 0.15 eV, steps of 10 fs and a loose convergence of the electrons. It then relaxed the atoms and the volume at 0 K, with its usual datasets. One cell's values scatter about the glass's. The load was chosen to bring six trial glasses near their measured densities when a learned potential cooled them. So fast a quench leaves more disorder than a real glass has, and the composition may really crystallise or unmix. The DFT code calculated the cells in r²SCAN+rVV10 at Γ, without spin. A cell counts as relaxed if no force is over 0.15 eV/Å. A learned potential proposes how the ions follow a strain or a field, and directions in which it slides are pinned. That can leave one cell's modulus a fifth too high. The moduli are Voigt's averages, an upper bound. Neighbours are counted within 0.4 Å of the sum of their covalent radii but not across four-membered rings, and their means are over the atoms. The mean bond length averages each kind of bond's median. The formation energy is from the elements' crystals, in the same build and at the same cutoff but on their own k-meshes, with no correction. The electrons' responses are plain r²SCAN's. ε∞ and the Born charges are by perturbation theory, on a shifted 2×2×2 mesh. The spectrum is the DFT code's, of independent electrons on a 2×2×2 mesh, with the empty bands raised by HSE06's shift. Tauc's line is fitted where α is 100,000 to 400,000 per cm. The index is at 1550 nm, from that spectrum alone. The index leaves out the defects' absorption, below the Tauc gap or under 0.25 eV in r²SCAN. From that cut up to the foot of the range of Tauc's fit, or to 0.2 eV above the cut if that is higher, ε₂ is capped by a curve of Tauc's form, (1 − cut/E)², which is scaled to meet the spectrum there, so that ε₂ falls to zero with no step. That shape is a choice. The cut, and the share of ε₂ that the cap keeps, are the whole glass's. A nearly gapless cell's index can be a fifth from the others'. In plain r²SCAN this cell's gap is 1.25 eV at Γ, but 1.18 eV on the spectrum's mesh, so a gap at Γ overstates its band gap.", "check_against_measurements": "None of these values has been checked against measurements.", "atoms_in_the_cell": {"As": 10, "Sb": 22, "Se": 71}, "density_g_per_cm3": 4.669, "youngs_modulus_gpa": null, "mean_coordination": 2.311, "mean_bond_length_angstrom": 2.517, "formation_energy_ev_per_atom": -0.08, "static_dielectric_constant": 12.287, "refractive_index": 2.864, "tauc_gap_ev": 1.443, "bulk_modulus_gpa": null, "shear_modulus_gpa": null, "electronic_dielectric_constant": 8.328, "hse06_gap_between_levels_at_gamma_ev": 1.739, "failures": [], "structure_relaxed_by_dft": {"cubic_cell_side_angstrom": 14.757, "positions_angstrom": {"As": [[11.138, 13.989, 0.023], [1.929, 1.319, 4.363], [3.823, 0.894, 7.051], [2.268, 5.844, 7.756], [13.311, 5.711, 6.251], [8.325, 13.01, 13.385], [10.191, 14.422, 10.327], [11.426, 14.028, 6.446], [8.934, 2.231, 6.565], [7.466, 9.908, 8.912]], "Sb": [[1.059, 9.366, 7.458], [0.096, 9.627, 11.245], [13.969, 3.398, 13.543], [5.631, 4.732, 8.7], [14.458, 9.53, 3.864], [0.833, 4.826, 3.721], [6.681, 14.071, 9.668], [7.033, 3.414, 14.564], [2.773, 14.206, 10.144], [7.115, 6.281, 3.134], [11.85, 3.7, 9.843], [2.861, 11.066, 13.614], [6.411, 11.533, 1.161], [10.112, 3.664, 2.084], [12.353, 10.379, 0.64], [2.693, 8.938, 2.225], [10.071, 9.042, 6.327], [2.754, 3.206, 11.038], [9.478, 9.72, 2.745], [8.311, 6.716, 10.851], [5.948, 12.092, 6.309], [14.548, 12.397, 8.546]], "Se": [[3.238, 3.988, 6.465], [13.577, 11.619, 2.577], [13.137, 5.702, 3.857], [8.065, 5.507, 8.548], [13.126, 1.592, 10.674], [4.204, 9.168, 0.144], [1.629, 14.266, 2.817], [12.542, 5.516, 11.663], [14.425, 7.858, 13.097], [3.654, 10.769, 3.848], [7.535, 5.97, 14.148], [12.415, 12.273, 13.641], [5.305, 10.939, 8.533], [8.836, 6.756, 1.202], [4.294, 4.546, 12.643], [8.329, 1.161, 10.471], [0.949, 2.203, 0.274], [8.822, 0.854, 4.57], [11.342, 8.898, 11.41], [2.704, 9.648, 11.47], [0.368, 13.422, 10.848], [7.499, 8.82, 6.742], [9.052, 12.387, 11.153], [14.72, 9.437, 0.049], [1.049, 5.566, 1.234], [9.627, 4.317, 5.424], [5.98, 13.808, 13.223], [3.882, 13.858, 2.35], [4.174, 6.953, 8.635], [2.674, 0.948, 12.271], [13.721, 14.359, 7.026], [14.269, 4.193, 8.995], [6.874, 9.792, 3.03], [10.184, 8.0, 9.524], [4.809, 12.074, 12.145], [1.541, 11.093, 4.919], [10.251, 7.996, 13.198], [7.985, 13.554, 1.904], [14.716, 7.87, 9.368], [4.27, 1.215, 1.369], [14.676, 0.18, 14.397], [5.51, 4.485, 6.119], [6.408, 8.475, 10.544], [14.602, 2.402, 3.728], [1.728, 0.951, 8.247], [12.27, 11.864, 9.656], [13.513, 9.944, 6.269], [0.947, 4.731, 12.104], [10.081, 11.161, 4.813], [10.753, 12.106, 7.89], [10.025, 7.577, 4.147], [3.795, 6.845, 3.335], [5.111, 1.36, 9.085], [11.035, 1.457, 7.462], [13.578, 5.389, 0.489], [3.828, 2.483, 3.309], [10.708, 5.531, 13.117], [10.731, 1.443, 3.376], [11.472, 0.701, 12.12], [7.633, 3.676, 2.879], [14.209, 3.508, 6.703], [10.983, 5.481, 6.973], [6.438, 3.782, 11.953], [3.607, 13.268, 6.694], [10.231, 12.845, 2.01], [7.642, 13.821, 7.257], [8.007, 10.728, 14.031], [1.694, 7.357, 5.92], [9.477, 2.553, 14.521], [12.926, 0.282, 1.291], [5.11, 6.061, 1.511]]}}, "notes_on_the_results": {"why_null": "Values of youngs_modulus_gpa, bulk_modulus_gpa and shear_modulus_gpa that aren't known to be sound are left out."}, "run_times": ["melt and quench on a learned NEP in LAMMPS, and an anneal on PET-MAD-S 1.6, of which only 4 hot melts are used here, 6 runs (97 to 103 atoms): 1,151 to 1,372 s each on 4 vCPUs (AMD EPYC).", "r²SCAN+rVV10 dynamics in the DFT code, for one of a quench's four stages, 16 runs (97 to 103 atoms): 201 to 318 s each on one H100.", "r²SCAN+rVV10 relaxation, 4 runs (97 to 103 atoms): 121 to 197 s each on 8 vCPUs (AMD EPYC).", "r²SCAN optical spectrum and HSE06 levels in the DFT code, 4 runs (97 to 103 atoms): 208 to 354 s each on 16 vCPUs (Intel Xeon).", "r²SCAN+rVV10 elastic constants in the DFT code, with the ions' moves proposed by the learned potential PET-MAD-S 1.6, 4 runs (97 to 103 atoms): 191 to 436 s each on 16 vCPUs (AMD EPYC, Intel Xeon).", "r²SCAN response to a field in the DFT code, 3 runs (97 to 103 atoms): 22 to 25 s each on one H100.", "r²SCAN+rVV10 force constants in the DFT code, along moves proposed by the learned potential PET-MAD-S 1.6, 3 runs (97 to 103 atoms): 128 to 147 s each on 16 vCPUs (AMD EPYC)."]}